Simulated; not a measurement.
{"formula": "La2MnGa6", "space_group": "Fm-3m", "property": "Bader charges", "method": {"name": "r²SCAN, with Bader's analysis of the density", "program": "our DFT code", "known_error": "In our tests on over 100 crystals, our DFT code's and VASP's mean charges of an element differed by 0.01 e in the median, and by about 0.3 e at most, in perchlorates, where our DFT code's match a calculation with all the electrons."}, "notes": ["A Bader charge is not an oxidation state: in a salt it's usually smaller, and in an alloy it also counts how the atoms share the space.", "Our own script averages the atoms' charges, and gives any maximum of the density on a bond between two like atoms of a non-metal or metalloid to those atoms.", "Electrons between the atoms, as in an electride, count as an atom's unless the density has a maximum there.", "The remaining notes are on the crystal's structure and ground state.", "r²SCAN can give a metal moments that are too large, or that the real one lacks, and can choose the wrong order."], "structure": {"cell": {"a": 9.03}, "sites": [["La", "8c", 0.25, 0.25, 0.25], ["Mn", "4a", 0, 0, 0], ["Ga", "24e", 0.2877, 0, 0]], "relaxed_in": "r²SCAN", "starting_structure": "a calculated one from the Open Quantum Materials Database"}, "values": {"mean_charges_e": {"La": 1.39, "Mn": 0.38, "Ga": -0.53}, "mean_basin_volumes_Å3": {"La": 22.3, "Mn": 14.9, "Ga": 20.7}}, "ground_state": {"method": "r²SCAN", "program": "our DFT code", "energy_above_hull_meV_per_atom": 5, "magnetic_order": "ferromagnetic"}, "run_times": {"this_property": ["Our DFT code, r²SCAN single point with Bader charges (9 atoms, 8×8×8 k-mesh, spin-polarised): 44 s on 4 vCPUs (AMD EPYC)."]}}